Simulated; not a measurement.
{"material": "ZrO2 with Lu on 6.25% of the cation sites and Ta on 6.25% of the cation sites, stress-free", "series": ["Fluorite oxides with 2 Lu on cation sites and 2 Ta on cation sites, in a cell of 32 formula units, stress-free: the host changes", "ZrO2 with 2 X on cation sites and 2 Ta on cation sites, in a cell of 32 formula units, stress-free: the element X changes", "ZrO2 with n Lu on cation sites and n Ta on cation sites, in a cell of 32 formula units, stress-free: the number n changes"], "method": "Plane-wave PAW DFT in our DFT code, with static nuclei, in a neutral periodic cell of 32 formula units, Zr28Lu2Ta2O64. Structures were searched with the learned potential PET-MAD, which also proposed the steps, and relaxed on r²SCAN+rVV10's forces at the k-point (¼, ¼, ¼). Values in r²SCAN, PBEsol and LDA are each relaxed again in that functional, on its own lattice, and HSE06's are single points on the r²SCAN+rVV10 structures. Energies, gaps and charges are taken on four k-points that include Γ, after a search for lower electronic states, which also tries spin in the main method, and in the others if the gap is narrow. A gap is between the last filled and the first empty level there, a defect's included. The smooth cutoff is centred at 570 eV, or 510 eV in HSE06. The cell's edges are free and its angles held, but for the monoclinic phase's own. The polar phase's long axis is a, its polar and spacer layers alternate along b, and its polar axis is c. Space groups are those of the pure oxides. Each phase was tested for a plateau by relaxing its atoms further, towards 0.001 eV/Å, and then its cell if they moved, and any fall of over 0.5 meV per formula unit was kept. The cations are in one fixed quasi-random arrangement. Coordinations are Hoppe's effective ones, with their weighted bond lengths. The search for the tetragonal phase leans against forms in which Hf and Zr lose their eighth bond, and of two searches for a sevenfold phase, one that keeps it whole is preferred to one that half collapses. Two cells' levels are lined up by the mean electrostatic potential at their O atoms. There is no vibrational, surface or interface energy.", "known_errors": ["The checks against measurements give mean differences, for r²SCAN+rVV10 unless another method is named. Our marks were set beforehand. A value's is in brackets, and changes between compositions or stresses have to be within 50% of their size, with 80% going the right way.", "The polar phase's lattice constants, against measured ones of HfO2 with Ce, Y or Zr and of ZrO2: 0.6% off on 16 values (mark 1%). This met our marks.", "The HSE06 gap, against a film of Hf0.5Zr0.5O2: 6% too high on 1 value (mark 10%). This met our marks.", "The tetragonal phase's energy over the monoclinic's at 0 K, against the heats of that change in hot HfO2 and ZrO2: 28% too high on 2 values (mark 30%); the change is 98% off. This missed our marks.", "Whether the dopants with which one lab found a high remanent polarisation (Y, La, Sr, Ba, Nd, Sm and Er) favour polar over monoclinic HfO2, at 6.25%, more than those with a low one (Al, Ga, In, Mg, Co and Ni): 42 of 42 pairs go the right way. This met our marks. The order within either group wasn't tested.", "Which way HfO2's phases move with more Y, Sr, Ba, Mg or Ce, against experiment: 5 of 6 go the right way. This met our marks. The wrong one is Mg's.", "Other dopants weren't checked, nor the effects of vacancies or strain.", "VASP's r²SCAN+rVV10 differs by 6% on 23 energies (of 36 meV per formula unit on average).", "In undoped crystals, on 33 energies (of 47 meV per formula unit on average), the differences from the RPA are 6% for r²SCAN+rVV10, 33% for r²SCAN, 13% for PBEsol, 35% for LDA and 50% for HSE06.", "A doped cell's stress-free phases are searched twice, the second time harder. So a lower form may remain.", "Another quasi-random arrangement of the dopants changed 84 energies between phases by 24% on average, and 28 meV per formula unit at most."], "energy_over_the_polar_phase_meV_per_formula_unit": {"monoclinic (P2₁/c)": {"r²SCAN+rVV10": -31.3, "r²SCAN": -47.2, "PBEsol": -49.7, "LDA": -37.0, "HSE06": -58.1, "methods_agree_on_the_sign": "yes"}, "antipolar orthorhombic (Pbca)": {"r²SCAN+rVV10": -14.4, "r²SCAN": -10.3, "PBEsol": -11.7, "LDA": -13.7, "HSE06": -7.8, "methods_agree_on_the_sign": "yes"}, "tetragonal (P4₂/nmc)": {"r²SCAN+rVV10": 24.0, "r²SCAN": 26.3, "PBEsol": 24.5, "LDA": 10.7, "HSE06": 27.0, "methods_agree_on_the_sign": "yes"}}, "lowest_of_these": {"r²SCAN+rVV10": "monoclinic", "r²SCAN": "monoclinic", "PBEsol": "monoclinic", "LDA": "monoclinic", "HSE06": "monoclinic"}, "r²SCAN+rVV10_over_the_polar_phase_in_two_other_quasi_random_arrangements_searched_once_meV_per_formula_unit": [{"monoclinic": -35.1, "antipolar": -14.7, "tetragonal": 17.5}, {"monoclinic": -32.2, "antipolar": -14.8, "tetragonal": 29.2}], "changes": {"from": "ZrO2, stress-free", "the monoclinic (P2₁/c) phase's energy over the polar phase's, in meV per formula unit": {"r²SCAN+rVV10": 2.9, "r²SCAN": 3.2, "PBEsol": 3.0, "LDA": 2.5, "HSE06": 4.6, "methods_agree_on_the_sign": "yes"}, "the antipolar orthorhombic (Pbca) phase's energy over the polar phase's, in meV per formula unit": {"r²SCAN+rVV10": -0.6, "r²SCAN": -0.3, "PBEsol": -0.5, "LDA": -0.5, "HSE06": -0.4, "methods_agree_on_the_sign": "too close to tell"}, "the tetragonal (P4₂/nmc) phase's energy over the polar phase's, in meV per formula unit": {"r²SCAN+rVV10": -2.8, "r²SCAN": -4.1, "PBEsol": -1.5, "LDA": 0.6, "HSE06": -4.7, "methods_agree_on_the_sign": "too close to tell"}, "the polar phase's gap, in eV": {"r²SCAN+rVV10": -0.26, "r²SCAN": -0.25, "PBEsol": -0.24, "LDA": -0.27, "HSE06": -0.25, "methods_agree_on_the_sign": "yes"}, "the polar phase's last filled and first empty levels, in eV": {"HSE06": [0.03, -0.22]}}, "phases": {"polar orthorhombic (Pca2₁)": {"search": "PET-MAD relaxed 51 starts, of which 51 kept this phase, and r²SCAN+rVV10 refined 2.", "r²SCAN+rVV10": {"a_b_c_A": [5.268, 5.06, 5.083], "volume_per_cation_site_A3": 33.87, "by_element": {"Lu": {"coordination": 6.8, "bond_A": 2.229, "bader_charge_e": 2.22}, "Zr": {"coordination": 6.7, "bond_A": 2.146, "bader_charge_e": 2.69}, "Ta": {"coordination": 6.6, "bond_A": 2.045, "bader_charge_e": 3.04}, "O": {"coordination": 3.4, "bond_A": 2.14, "bader_charge_e": -1.34}}, "mean_anion_shifts_from_fluorite_A": {"tetragonal_along_a": 0.357, "polar_along_c": 0.287, "antipolar_along_c": 0.28}, "rms_shift_from_the_pure_phase_A": 0.06}, "r²SCAN": {"a_b_c_A": [5.284, 5.071, 5.098]}, "PBEsol": {"a_b_c_A": [5.256, 5.051, 5.072]}, "LDA": {"a_b_c_A": [5.211, 5.015, 5.031]}, "gap_eV": {"r²SCAN+rVV10": 4.14, "r²SCAN": 4.15, "PBEsol": 3.63, "LDA": 3.63, "HSE06": 5.27}}, "monoclinic (P2₁/c)": {"search": "PET-MAD relaxed 51 starts, of which 51 kept this phase, and r²SCAN+rVV10 refined 2.", "r²SCAN+rVV10": {"a_b_c_A": [5.285, 5.126, 5.231], "angles_deg": [90.0, 90.0, 99.1], "volume_per_cation_site_A3": 34.97, "by_element": {"Lu": {"coordination": 6.8, "bond_A": 2.222, "bader_charge_e": 2.21}, "Zr": {"coordination": 6.7, "bond_A": 2.141, "bader_charge_e": 2.68}, "Ta": {"coordination": 6.6, "bond_A": 2.046, "bader_charge_e": 3.04}, "O": {"coordination": 3.4, "bond_A": 2.138, "bader_charge_e": -1.34}}}, "r²SCAN": {"a_b_c_A": [5.328, 5.152, 5.223], "angles_deg": [90.0, 90.0, 99.4]}, "PBEsol": {"a_b_c_A": [5.294, 5.127, 5.21], "angles_deg": [90.0, 90.0, 99.6]}, "LDA": {"a_b_c_A": [5.236, 5.083, 5.18], "angles_deg": [90.0, 90.0, 99.5]}, "gap_eV": {"r²SCAN+rVV10": 4.01, "r²SCAN": 4.0, "PBEsol": 3.47, "LDA": 3.48, "HSE06": 5.1}, "last_filled_and_first_empty_levels'_shifts_from_the_polar_phase_eV": {"HSE06": [-0.01, -0.17]}}, "antipolar orthorhombic (Pbca)": {"search": "PET-MAD relaxed 51 starts, of which 51 kept this phase, and r²SCAN+rVV10 refined 2.", "r²SCAN+rVV10": {"a_b_c_A": [5.256, 5.031, 5.084], "volume_per_cation_site_A3": 33.61, "by_element": {"Lu": {"coordination": 6.9, "bond_A": 2.233, "bader_charge_e": 2.22}, "Zr": {"coordination": 6.8, "bond_A": 2.148, "bader_charge_e": 2.69}, "Ta": {"coordination": 6.8, "bond_A": 2.052, "bader_charge_e": 3.04}, "O": {"coordination": 3.4, "bond_A": 2.142, "bader_charge_e": -1.34}}}, "r²SCAN": {"a_b_c_A": [5.266, 5.045, 5.099]}, "PBEsol": {"a_b_c_A": [5.246, 5.022, 5.073]}, "LDA": {"a_b_c_A": [5.208, 4.985, 5.031]}, "gap_eV": {"r²SCAN+rVV10": 4.1, "r²SCAN": 4.1, "PBEsol": 3.6, "LDA": 3.6, "HSE06": 5.25}, "last_filled_and_first_empty_levels'_shifts_from_the_polar_phase_eV": {"HSE06": [-0.12, -0.14]}}, "tetragonal (P4₂/nmc)": {"search": "PET-MAD relaxed 51 starts, of which 51 kept this phase, and r²SCAN+rVV10 refined 4.", "r²SCAN+rVV10": {"a_b_c_A": [5.202, 5.091, 5.083], "volume_per_cation_site_A3": 33.65, "by_element": {"Lu": {"coordination": 7.6, "bond_A": 2.276, "bader_charge_e": 2.24}, "Zr": {"coordination": 6.7, "bond_A": 2.153, "bader_charge_e": 2.7}, "Ta": {"coordination": 4.9, "bond_A": 1.961, "bader_charge_e": 3.01}, "O": {"coordination": 3.2, "bond_A": 2.145, "bader_charge_e": -1.34}}, "rms_shift_from_the_pure_phase_A": 0.11, "share_of_Hf_and_Zr_with_eight_bonds_of_those_that_vacancies_allow": 1}, "r²SCAN": {"a_b_c_A": [5.231, 5.101, 5.095]}, "PBEsol": {"a_b_c_A": [5.18, 5.081, 5.071]}, "LDA": {"a_b_c_A": [5.104, 5.047, 5.03]}, "gap_eV": {"r²SCAN+rVV10": 4.2, "r²SCAN": 4.27, "PBEsol": 3.71, "LDA": 3.57, "HSE06": 5.48}, "last_filled_and_first_empty_levels'_shifts_from_the_polar_phase_eV": {"HSE06": [-0.12, 0.08]}}, "non-polar orthorhombic (Pbcn)": {"search": "PET-MAD relaxed 51 starts, of which 51 kept this phase, and r²SCAN+rVV10 refined 2.", "not_found": "In r²SCAN+rVV10 it relaxed to a structure nearer to the tetragonal phase. It ended 0.11 Å rms from the pure tetragonal phase, with 0 atoms over 0.7 Å from its sites, and 7% of the way to the polar phase. That end lies at +24.0 meV per formula unit from the polar phase."}}, "r²SCAN+rVV10_structure_of_the_polar_phase": {"cell_A": [[10.537, 0.0, 0.0], [0.0, 10.12, 0.0], [0.0, 0.0, 10.166]], "fractional_positions": {"Lu": "0.0143 0.0090 0.0010; 0.5150 0.5056 0.5003", "Zr": "0.0164 0.0084 0.5001; 0.9846 0.2414 0.2507; 0.9863 0.2404 0.7496; 0.0144 0.5085 0.0005; 0.0147 0.5081 0.4996; 0.9840 0.7431 0.2520; 0.9824 0.7417 0.7510; 0.2344 0.0089 0.2480; 0.2344 0.0092 0.7503; 0.2638 0.2404 0.9973; 0.2670 0.2401 0.4975; 0.2343 0.5077 0.7510; 0.2666 0.7435 0.9978; 0.2646 0.7418 0.5013; 0.5153 0.0091 0.0011; 0.5146 0.0069 0.4980; 0.4861 0.2426 0.2528; 0.4849 0.2402 0.7500; 0.5153 0.5078 0.9996; 0.4860 0.7405 0.2497; 0.7355 0.0103 0.2495; 0.7371 0.0085 0.7530; 0.7659 0.2429 0.0015; 0.7659 0.2413 0.5015; 0.7344 0.5104 0.2500; 0.7333 0.5077 0.7493; 0.7672 0.7430 0.9991; 0.7639 0.7409 0.4995", "Ta": "0.2333 0.5100 0.2493; 0.4841 0.7399 0.7482", "O": "0.1358 0.1506 0.1289; 0.1177 0.1433 0.3758; 0.1342 0.1427 0.6242; 0.1232 0.1498 0.8718; 0.0704 0.4168 0.1878; 0.1879 0.4126 0.4208; 0.0685 0.4089 0.6781; 0.1849 0.4127 0.9320; 0.1417 0.6399 0.1293; 0.1167 0.6414 0.3737; 0.1352 0.6419 0.6251; 0.1152 0.6435 0.8770; 0.0708 0.9071 0.1880; 0.1860 0.9091 0.4326; 0.0694 0.9072 0.6792; 0.1893 0.9077 0.9268; 0.3834 0.1135 0.1256; 0.3670 0.0987 0.3753; 0.3839 0.1041 0.6254; 0.3679 0.1042 0.8762; 0.3131 0.3531 0.1850; 0.4322 0.3285 0.4292; 0.3179 0.3423 0.6773; 0.4318 0.3406 0.9309; 0.3808 0.6015 0.1280; 0.3563 0.6046 0.3701; 0.3864 0.6141 0.6318; 0.3687 0.6093 0.8737; 0.3221 0.8441 0.1729; 0.4349 0.8351 0.4316; 0.3225 0.8376 0.6855; 0.4401 0.8366 0.9215; 0.6336 0.1446 0.1258; 0.6162 0.1423 0.3753; 0.6340 0.1374 0.6263; 0.6146 0.1448 0.8770; 0.5662 0.4097 0.1800; 0.6890 0.4058 0.4257; 0.5702 0.4061 0.6879; 0.6845 0.4140 0.9339; 0.6323 0.6439 0.1225; 0.6202 0.6484 0.3725; 0.6302 0.6512 0.6312; 0.6106 0.6489 0.8714; 0.5664 0.9103 0.1816; 0.6839 0.9114 0.4337; 0.5625 0.8997 0.6863; 0.6848 0.9135 0.9343; 0.8795 0.1106 0.1298; 0.8673 0.1064 0.3769; 0.8860 0.1045 0.6265; 0.8627 0.1118 0.8732; 0.8214 0.3457 0.1788; 0.9380 0.3376 0.4331; 0.8180 0.3402 0.6805; 0.9371 0.3397 0.9324; 0.8862 0.6094 0.1252; 0.8673 0.6046 0.3759; 0.8823 0.6054 0.6248; 0.8641 0.6017 0.8757; 0.8171 0.8413 0.1803; 0.9335 0.8387 0.4318; 0.8156 0.8411 0.6800; 0.9301 0.8337 0.9253"}}, "run_times": ["one phase's search with PET-MAD, and its r²SCAN+rVV10 relaxations in our DFT code, 20 runs (96 atoms): 136 to 1,771 s each on 8 vCPUs (AMD EPYC, Intel Xeon).", "tighter r²SCAN+rVV10 relaxations of the phases in our DFT code, 12 runs (96 atoms): 49 to 164 s each on 8 vCPUs (AMD EPYC, Intel Xeon).", "r²SCAN+rVV10 single points in our DFT code, with a search for lower electronic states and Bader charges (96 atoms): 706 s on 16 vCPUs (AMD EPYC).", "the phases, bands and saddle relaxed again in r²SCAN, in our DFT code, with steps from PET-MAD (96 atoms): 5,055 s on 8 vCPUs (Intel Xeon).", "tighter r²SCAN relaxations of the phases in our DFT code (96 atoms): 819 s on 8 vCPUs (Intel Xeon).", "r²SCAN single points in our DFT code, with a search for lower electronic states (96 atoms): 697 s on 8 vCPUs (AMD EPYC).", "the phases, bands and saddle relaxed again in PBEsol, in our DFT code, with steps from PET-MAD (96 atoms): 3,401 s on 8 vCPUs (Intel Xeon).", "tighter PBEsol relaxations of the phases in our DFT code (96 atoms): 694 s on 8 vCPUs (Intel Xeon).", "PBEsol single points in our DFT code, with a search for lower electronic states (96 atoms): 279 s on 8 vCPUs (Intel Xeon).", "the phases, bands and saddle relaxed again in LDA, in our DFT code, with steps from PET-MAD (96 atoms): 6,205 s on 8 vCPUs (Intel Xeon).", "tighter LDA relaxations of the phases in our DFT code (96 atoms): 120 s on 8 vCPUs (AMD EPYC).", "LDA single points in our DFT code, with a search for lower electronic states (96 atoms): 280 s on 8 vCPUs (Intel Xeon).", "HSE06 single points in our DFT code, with a search for lower electronic states (96 atoms): 2,970 s on 16 vCPUs (Intel Xeon).", "r²SCAN+rVV10 single points in our DFT code, with a search for lower electronic states, 3 runs (96 atoms): 144 to 170 s each on 16 vCPUs (AMD EPYC, AMD EPYC 9755, Intel Xeon).", "HSE06 single points in our DFT code, with a search for lower electronic states (96 atoms): 68 s on one H100."]}